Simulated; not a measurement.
{"formula": "Ba4CaAl5Sn", "space_group": "P-6m2", "property": "Mössbauer parameters", "of": {"nucleus": "119Sn"}, "method": {"name": "r²SCAN", "program": "dft", "known_error": "In our tests its isomer shifts missed 27 measured ones by 0.12 mm/s on average, and its splittings were typically a quarter off, and too large for tin(II)."}, "notes": ["The parameters are for atoms at rest. Velocities are for the γ ray of 23.87 keV. The splitting has the sign of eQVzz, for the excited level's tabulated quadrupole moment Q of −132 mb (Stone, IAEA, INDC(NDS)-0833, 2021).", "The isomer shift is against CaSnO₃ or SnO₂, from the density at the nucleus by a straight line that is fitted to the measured shifts of 27 sites. How well it ranks similar crystals hasn't been tested.", "Spin–orbit coupling is left out, which can move the gradients at and beside Sn. In our tests it moved some heavy elements' by next to nothing, and Bi's in Bi₂Se₃ by over half."], "structure": {"cell": {"a": 5.954, "c": 11.026}, "sites": [["Ba", "2g", 0, 0, 0.3256], ["Ba", "2h", "1/3", "2/3", 0.1953], ["Ca", "1e", "2/3", "1/3", 0], ["Al", "2i", "2/3", "1/3", 0.3175], ["Al", "3k", 0.4911, 0.5089, 0.5], ["Sn", "1a", 0, 0, 0]], "relaxed_in": "r²SCAN", "starting_structure": "a calculated one from the Open Quantum Materials Database"}, "values": {"sites": {"Sn": {"isomer_shift_mm_per_s": 1.89, "quadrupole_splitting_mm_per_s": 0.31, "Vzz_1e21_V_per_m2": -3.77, "asymmetry": 0, "Vzz_axis": "along c (towards a neighbouring Ba)"}}}, "ground_state": {"method": "r²SCAN", "program": "dft", "energy_above_hull_meV_per_atom": 12, "magnetic_order": "none"}, "notes_on_the_results": {"notes": ["By Löwdin's projections, Sn's valence shell holds 1.44 s and 3.31 p electrons, of which the p orbital along the axis of Vzz holds 1.05 electrons, and the two across it 1.13 each on average. These counts move charge from anions to cations, so they compare only between sites with like neighbours, and to about 0.03 electron. In our tests an imbalance of under 0.2 electron followed the gradient poorly. In a few test crystals an s electron was worth about +3.6 mm/s of shift, and a p electron −0.4."]}, "run_times": {"this_property": ["r²SCAN single point with electric field gradients (11 atoms, 726 k-points): 10 s on 16 vCPUs (AMD EPYC).", "r²SCAN single point with electric field gradients (11 atoms, 405 k-points): 26 s on 4 vCPUs (AMD EPYC).", "r²SCAN single point (11 atoms, 405 k-points): 27 s on 4 vCPUs (AMD EPYC).", "Together these used 6.2 vCPU-minutes."]}}